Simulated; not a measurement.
{"material": "amorphous SiO₂/largely crystalline HfO₂ with an oxide layer of W", "family": "dipole layers between amorphous silica and largely crystalline hafnia", "design": {"dopant": "W", "codopant": null, "share": 50}, "added_cations_1e14_per_cm2": {"W": 7.26}, "method": "Learned potentials made this structure. NEP89 quenched the two films, and PET-MAD relaxed them, and then, with every mass set to 25 u, melted the middle of the stack at 5000 K, held it at 3200 K for 4.5 ps, cooled it to 1400 K in 9 ps and then to 100 K, and relaxed it. r²SCAN at 500 eV (PAW, Γ point, dipole correction) then relaxed it for up to 12 steps, towards 0.12 eV/Å. Atoms tagged 0 stayed where the potentials put them, and those tagged 2 moved as one body. The undoped stacks' and crystalline oxides' values were calculated beforehand in the DFT code, with the same PAW files. A threshold shift is the vacuum step of a blank, which is the same stack with a layer of HfO₂, less this stack's.", "check_against_measurements": "This method missed its check: for six elements, differences between mean shifts were 0.32 V off, where 0.25 was allowed and predicting no change gives 0.44. That supports a large change's direction, and not its size. The other quantities are unchecked. No measured shift was compared for W.", "limits": "There is no silicon channel, gate metal or fixed charge, and the layer was put at the interface by hand. The potentials have no explicit long-range electrostatics. PET-MAD's energies favour large dipoles more than r²SCAN's do, so it probably exaggerates differences between layers. The slab's free faces can set its gap. The melt's height is fixed by an assumed volume for each oxide, which the added thickness mostly repeats.", "note": "This is one small glass. Its step scatters from glass to glass by 0.6 to 1.2 V, depending on the layer, so only the mean of many is a prediction. A state's shares are as the DFT code divides it among the atoms, and another division would give other shares.", "zero_of_the_shifts": "The blank only adds HfO₂ to HfO₂, which should shift nothing, yet its vacuum step lies 0.26 ± 0.05 V from that of the stack with no layer, for an unknown cause. So the zero of these shifts is unsure by about that much, and those from the blank were mostly more negative than the measured ones. This layer's mean shift is negative from the blank and positive from the stack with no layer, so the calculation doesn't show which way it moves a threshold.", "threshold_shift_of_all_cells_V": {"mean": -0.239, "standard_error": 0.08, "cells": 127, "mean_from_the_stack_with_no_layer": 0.022}, "r2SCAN": {"vacuum_step_hafnia_less_silica_eV": -1.419, "slab_gap_eV": 3.273, "highest_filled_state_shares": {"Si": 0.01, "O": 0.96, "Hf": 0.02, "W": 0.01}, "lowest_empty_state_shares": {"Si": 0.01, "O": 0.4, "Hf": 0.01, "W": 0.58}, "threshold_shift_V": 0.797, "largest_force_left_eV_per_angstrom": 0.118, "dopants": {"W": {"effective_coordination_number": 4.1, "oxygen_bond_angstrom": 1.82, "share_of_its_oxygens_on_Si": 0.27, "share_of_its_oxygens_on_Hf": 0.23}}, "Si_O_Si_bridges": 43, "oxygens_on_one_Si": 10, "O_O_bonds": 0}, "structure_from_the_learned_potentials": {"cell_angstrom": [10.5, 10.5, 31.0], "elements": "Si O O Si Si O O O O Si O O O Si O Si O Si O O O O Si O Si Si Si Si O O Si O O O Si Si Si Si O O O O Si O O O Si O O O O O O O O Si O O O O O O O O O Si O Si O Si O Si O O O Hf O O Hf O Hf Hf Hf O O Hf Hf O Hf O O O Hf O Hf O O O O O Hf Hf O O Hf O Hf O O O O O O Hf Hf O O Hf O O O O O Hf O Hf O O O Hf O Hf O O O Hf Hf O O Hf O O O O O O O O O O W O O O O W W W O O O O O O O O O W O W O O O W W O", "tags": "01111010111010101101110001110011001101001000010100111111110111100010000121221121212121122221121111212221221111211112212212112222221221121211212111111111111111111111111111111111", "positions_angstrom": [[6.169, 8.598, 8.598], [0.794, 10.137, 11.712], [9.858, 3.239, 9.688], [9.773, 10.016, 11.125], [9.004, 3.314, 12.968], [3.147, 6.063, 6.839], [1.767, 7.7, 11.465], [7.966, 6.501, 6.096], [5.472, 8.083, 9.955], [4.908, 9.59, 12.895], [7.947, 2.092, 12.764], [3.481, 0.656, 8.259], [4.806, 0.636, 19.055], [1.668, 5.991, 7.529], [5.828, 8.326, 12.496], [1.436, 3.488, 6.23], [3.516, 9.65, 12.004], [1.966, 9.114, 12.216], [7.749, 8.847, 8.79], [8.617, 6.097, 16.172], [4.963, 1.172, 10.288], [8.661, 4.462, 11.807], [9.06, 3.06, 6.576], [9.16, 4.525, 7.22], [2.323, 1.757, 8.447], [10.084, 4.094, 11.046], [3.748, 3.193, 13.762], [1.82, 6.339, 10.6], [2.502, 4.258, 5.217], [5.231, 5.897, 5.439], [8.704, 7.8, 9.56], [0.007, 3.073, 12.276], [0.892, 1.212, 8.968], [1.892, 6.64, 9.009], [6.258, 7.432, 11.226], [7.57, 0.545, 13.047], [6.396, 6.218, 6.583], [4.532, 5.005, 11.651], [6.425, 4.864, 7.52], [9.197, 1.808, 7.609], [9.22, 1.933, 16.449], [5.918, 7.503, 7.439], [6.14, 3.351, 6.943], [2.119, 2.193, 6.894], [5.834, 2.175, 8.013], [2.853, 2.654, 9.725], [3.899, 4.96, 5.866], [5.772, 5.969, 11.555], [10.445, 3.09, 5.635], [4.702, 3.563, 6.194], [7.009, 3.931, 16.142], [3.54, 2.255, 12.413], [0.536, 5.377, 10.836], [4.831, 2.644, 14.865], [3.17, 5.593, 11.032], [4.035, 2.392, 10.846], [4.958, 3.707, 10.8], [9.221, 0.683, 10.13], [7.493, 2.953, 6.061], [4.296, 4.608, 13.196], [7.811, 7.239, 10.8], [9.883, 8.634, 10.264], [1.788, 8.952, 13.846], [9.209, 6.753, 8.427], [0.376, 6.528, 6.609], [5.028, 0.92, 8.677], [8.578, 10.023, 12.246], [9.854, 1.72, 9.092], [5.696, 10.062, 8.177], [9.309, 6.097, 6.979], [1.32, 4.409, 7.59], [3.536, 0.845, 18.094], [7.342, 10.042, 23.965], [5.591, 8.672, 22.115], [2.088, 2.307, 25.731], [5.593, 3.678, 24.256], [9.085, 5.972, 21.881], [9.056, 9.023, 16.074], [3.844, 6.262, 25.358], [2.062, 8.587, 22.167], [2.092, 3.677, 24.258], [5.708, 9.896, 20.325], [9.092, 8.928, 24.258], [2.404, 3.618, 14.622], [5.595, 5.117, 25.782], [7.19, 2.067, 21.659], [0.337, 7.088, 21.628], [7.341, 7.516, 23.774], [0.344, 6.264, 25.358], [0.339, 7.516, 23.774], [9.092, 7.558, 25.731], [5.398, 0.925, 21.665], [1.85, 9.886, 20.496], [5.594, 10.367, 25.781], [1.962, 4.703, 19.94], [3.753, 3.591, 20.21], [0.199, 5.789, 19.984], [9.104, 3.116, 21.973], [2.089, 7.557, 25.733], [4.295, 9.514, 14.426], [2.091, 8.928, 24.26], [7.344, 6.263, 25.357], [3.837, 7.516, 23.775], [7.632, 0.475, 20.536], [0.342, 1.014, 25.356], [0.342, 10.041, 23.968], [0.496, 2.159, 21.673], [5.479, 6.114, 21.761], [10.047, 10.289, 18.552], [1.352, 7.989, 17.676], [0.338, 2.265, 23.772], [4.078, 4.905, 16.186], [1.714, 6.26, 15.342], [9.042, 4.574, 20.215], [7.32, 7.124, 21.662], [9.092, 10.366, 25.782], [3.836, 2.265, 23.772], [5.657, 4.628, 20.261], [0.344, 4.792, 23.968], [2.093, 10.366, 25.782], [2.074, 3.462, 22.157], [5.59, 2.308, 25.727], [2.25, 6.135, 21.396], [3.87, 7.42, 21.606], [2.095, 5.115, 25.783], [3.843, 1.014, 25.356], [9.089, 2.308, 25.727], [3.842, 4.792, 23.968], [5.59, 7.558, 25.73], [9.092, 3.679, 24.256], [9.018, 7.816, 18.214], [7.343, 1.015, 25.354], [3.842, 10.041, 23.968], [2.303, 0.937, 21.711], [4.293, 6.212, 19.508], [5.592, 8.929, 24.257], [3.814, 2.254, 21.698], [7.338, 2.268, 23.771], [5.6, 3.444, 22.102], [9.043, 9.549, 20.25], [9.093, 5.117, 25.782], [9.082, 8.558, 22.072], [7.343, 4.794, 23.966], [3.773, 8.967, 20.27], [6.225, 6.548, 17.424], [5.413, 4.158, 18.203], [6.622, 9.219, 17.727], [2.213, 0.636, 18.979], [10.414, 0.366, 21.088], [7.249, 8.489, 20.186], [4.445, 6.101, 17.62], [10.319, 1.108, 14.087], [0.713, 10.076, 16.092], [0.392, 8.465, 20.166], [8.892, 4.274, 18.146], [5.37, 2.995, 16.671], [2.652, 9.975, 15.205], [8.783, 4.362, 16.338], [3.788, 7.519, 16.957], [7.366, 5.774, 20.076], [2.527, 1.037, 14.615], [2.423, 5.127, 17.969], [5.976, 0.319, 12.794], [0.33, 4.188, 16.393], [3.671, 2.29, 17.33], [6.708, 8.14, 15.234], [7.25, 3.283, 20.14], [10.375, 8.848, 17.521], [9.044, 3.872, 14.472], [9.506, 0.523, 15.46], [7.839, 0.291, 14.643], [3.374, 10.222, 16.891], [0.47, 3.303, 20.035], [7.379, 7.971, 16.79], [2.001, 4.756, 16.049], [6.257, 1.617, 17.069]]}, "structure_after_r2SCAN": {"cell_angstrom": [10.5, 10.5, 31.0], "elements": "Si O O Si Si O O O O Si O O O Si O Si O Si O O O O Si O Si Si Si Si O O Si O O O Si Si Si Si O O O O Si O O O Si O O O O O O O O Si O O O O O O O O O Si O Si O Si O Si O O O Hf O O Hf O Hf Hf Hf O O Hf Hf O Hf O O O Hf O Hf O O O O O Hf Hf O O Hf O Hf O O O O O O Hf Hf O O Hf O O O O O Hf O Hf O O O Hf O Hf O O O Hf Hf O O Hf O O O O O O O O O O W O O O O W W W O O O O O O O O O W O W O O O W W O", "tags": "01111010111010101101110001110011001101001000010100111111110111100010000121221121212121122221121111212221221111211112212212112222221221121211212111111111111111111111111111111111", "positions_angstrom": [[6.169, 8.598, 8.598], [0.833, 10.1, 11.651], [9.836, 3.234, 9.69], [9.811, 9.979, 11.064], [9.115, 3.127, 12.989], [3.147, 6.063, 6.839], [1.747, 7.64, 11.422], [7.966, 6.501, 6.096], [5.504, 8.046, 9.959], [4.929, 9.535, 12.799], [8.025, 1.936, 12.786], [3.481, 0.656, 8.259], [5.043, -0.181, 18.92], [1.668, 5.991, 7.529], [5.856, 8.253, 12.495], [1.436, 3.488, 6.23], [3.538, 9.581, 11.91], [1.989, 9.056, 12.129], [7.749, 8.847, 8.79], [8.712, 5.67, 16.316], [4.959, 1.147, 10.284], [8.764, 4.358, 11.924], [9.06, 3.06, 6.576], [9.16, 4.525, 7.22], [2.323, 1.757, 8.447], [10.14, 4.004, 11.08], [3.814, 3.081, 13.768], [1.858, 6.27, 10.59], [2.502, 4.258, 5.217], [5.231, 5.897, 5.439], [8.712, 7.799, 9.542], [0.079, 2.887, 12.226], [0.892, 1.212, 8.968], [1.892, 6.64, 9.009], [6.298, 7.373, 11.217], [7.587, 0.396, 12.969], [6.396, 6.218, 6.583], [4.578, 4.951, 11.678], [6.425, 4.864, 7.52], [9.197, 1.808, 7.609], [9.221, 1.491, 16.418], [5.918, 7.503, 7.439], [6.14, 3.351, 6.943], [2.119, 2.193, 6.894], [5.834, 2.175, 8.013], [2.859, 2.651, 9.724], [3.899, 4.96, 5.866], [5.826, 5.905, 11.556], [10.445, 3.09, 5.635], [4.702, 3.563, 6.194], [7.116, 3.444, 16.132], [3.542, 2.184, 12.404], [0.607, 5.275, 10.863], [4.87, 2.372, 14.807], [3.221, 5.574, 11.072], [4.033, 2.361, 10.843], [4.972, 3.662, 10.804], [9.231, 0.67, 10.12], [7.493, 2.953, 6.061], [4.385, 4.499, 13.221], [7.853, 7.212, 10.791], [9.928, 8.62, 10.183], [1.834, 8.826, 13.751], [9.209, 6.753, 8.427], [0.376, 6.528, 6.609], [5.028, 0.92, 8.677], [8.593, 9.897, 12.152], [9.854, 1.72, 9.092], [5.696, 10.062, 8.177], [9.309, 6.097, 6.979], [1.32, 4.409, 7.59], [3.714, 0.182, 18.117], [7.494, 9.039, 23.953], [5.759, 7.708, 22.08], [2.24, 1.303, 25.718], [5.744, 2.675, 24.243], [9.247, 5.012, 21.902], [9.062, 8.692, 16.12], [3.996, 5.258, 25.346], [2.243, 7.64, 22.135], [2.244, 2.673, 24.245], [5.892, 8.971, 20.155], [9.243, 7.925, 24.246], [2.473, 3.472, 14.628], [5.747, 4.113, 25.769], [7.331, 1.089, 21.633], [0.51, 6.158, 21.626], [7.492, 6.513, 23.761], [0.496, 5.26, 25.346], [0.491, 6.512, 23.761], [9.244, 6.554, 25.719], [5.527, -0.031, 21.538], [2.034, 8.958, 20.45], [5.746, 9.363, 25.768], [2.083, 3.735, 20.03], [3.924, 2.672, 20.202], [0.348, 4.853, 20.015], [9.239, 2.141, 21.993], [2.241, 6.553, 25.721], [4.338, 9.469, 14.329], [2.243, 7.924, 24.247], [7.496, 5.26, 25.345], [3.989, 6.512, 23.762], [7.797, -0.491, 20.516], [0.494, 0.01, 25.343], [0.494, 9.038, 23.955], [0.626, 1.167, 21.668], [5.64, 5.132, 21.857], [10.253, 9.815, 18.67], [1.588, 7.826, 17.868], [0.49, 1.261, 23.759], [4.186, 4.433, 16.302], [1.796, 5.979, 15.76], [9.189, 3.647, 20.283], [7.458, 6.186, 21.672], [9.244, 9.363, 25.769], [3.987, 1.261, 23.76], [5.808, 3.702, 20.331], [0.496, 3.789, 23.956], [2.245, 9.362, 25.77], [2.213, 2.498, 22.113], [5.741, 1.305, 25.714], [2.414, 5.186, 21.42], [4.059, 6.501, 21.588], [2.247, 4.112, 25.77], [3.994, 0.011, 25.344], [9.241, 1.305, 25.715], [3.994, 3.788, 23.955], [5.742, 6.554, 25.717], [9.244, 2.675, 24.243], [9.264, 7.457, 18.227], [7.495, 0.011, 25.342], [3.993, 9.037, 23.956], [2.443, -0.045, 21.756], [4.537, 5.42, 19.666], [5.743, 7.925, 24.244], [3.954, 1.273, 21.665], [7.49, 1.264, 23.758], [5.738, 2.447, 22.107], [9.204, 8.566, 20.223], [9.245, 4.113, 25.769], [9.212, 7.596, 22.058], [7.495, 3.79, 23.953], [3.95, 8.099, 20.246], [6.433, 5.954, 17.527], [5.599, 3.478, 18.224], [6.744, 8.545, 17.936], [2.475, -0.037, 19.116], [10.568, -0.622, 21.142], [7.411, 7.509, 20.168], [4.685, 5.484, 17.792], [10.315, 0.7, 14.052], [0.75, 9.716, 16.027], [0.55, 7.55, 20.208], [8.971, 3.638, 18.166], [5.451, 2.443, 16.636], [2.684, 9.786, 15.14], [8.858, 3.896, 16.394], [3.986, 6.971, 17.4], [7.506, 4.832, 20.127], [2.504, 0.907, 14.758], [2.553, 4.431, 18.12], [5.997, 0.256, 12.655], [0.422, 3.742, 16.468], [3.85, 1.656, 17.373], [6.758, 7.637, 15.368], [7.395, 2.341, 20.144], [10.584, 8.567, 17.48], [9.222, 3.565, 14.523], [9.445, 0.105, 15.388], [7.794, -0.037, 14.539], [3.393, 9.678, 16.828], [0.561, 2.358, 20.046], [7.547, 7.422, 16.852], [2.081, 4.376, 16.228], [6.359, 1.034, 16.817]]}, "run_times": ["melt and quench of 2 cells with the learned potential PET-MAD, 64 runs (176 atoms): 2,266 to 5,828 s each on 4 vCPUs (AMD EPYC, Intel Xeon).", "r²SCAN relaxation, 126 runs (176 atoms): 113 to 816 s each on 16 vCPUs (AMD EPYC, Intel Xeon).", "HSE06 single point, 4 runs (176 atoms): 574 to 992 s each on 16 vCPUs (AMD EPYC, Intel Xeon).", "r²SCAN relaxation (176 atoms): 554 s on 16 vCPUs (AMD EPYC)."]}